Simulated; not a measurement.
{"formula": "Ca2MgGe2", "space_group": "P4/mbm", "property": "magnetic ground state among collinear orders", "method": {"name": "r²SCAN", "program": "dft", "known_error": "On metals with no moment on V to Ni or in an f shell in our tests, it told rightly whether a magnet has a net moment or is an antiferromagnet in 4 of 7, gave moments to 7 of 18 that have no magnetic order, and made weak magnets' moments several times too large. Its competing phases and elements may have used any of our builds. Put on one zero, their energies agreed within 0.13 meV per atom in nine of ten, but about one magnetic run in fifty ended in another state."}, "notes": ["The moments are spins alone, and a site's is that within a sphere whose radius is about 0.4 of its atom's shortest bond.", "The polarisation is averaged over about 0.1 eV."], "caution": "Some of these results are doubtful; see the notes after them.", "structure": {"cell": {"a": 7.281, "c": 4.535}, "sites": [["Ca", "4g", 0.1718, 0.6718, 0], ["Mg", "2b", 0, 0, 0.5], ["Ge", "4h", 0.3762, 0.8762, 0.5]], "relaxed_in": "r²SCAN", "starting_structure": "a calculated one from the Alexandria database"}, "values": {"magnetic_order": "ferromagnetic", "kind_of_order_is_decided_in_this_method": true, "net_moment_μB_per_formula_unit": 0.41, "magnetisation_T": 0.04, "site_moments_μB": {"Ca": 0.04, "Mg": 0.04}, "spin_polarisation_at_fermi_level_percent": 23, "list_of_orders": [{"order": "parallel spins", "energy_meV_per_magnetic_atom": 0}, {"order": "no moments", "energy_meV_per_magnetic_atom": 14.0}]}, "ground_state": {"method": "r²SCAN", "program": "dft", "energy_above_hull_meV_per_atom": 88}, "notes_on_the_results": {"notes": ["By their coarse meshes of k-points, the list's energies can be several meV off.", "DFT often gives a metal weak moments that the real one lacks, so this one's may not be real.", "This is the lowest state found from seven collinear starts. The list's distances and energies, per Ca or Mg atom, are from rougher runs with fewer k-points, on the structure relaxed from parallel spins. With the two compared states relaxed and with the full k-points, the best other state lies 13.6 meV per Ca or Mg atom higher. Most of the moment lies outside the spheres of the atoms that count as magnetic, so these energies aren't couplings between those atoms' spins."]}}